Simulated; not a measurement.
{"formula": "Zr2IrAu", "space_group": "Amm2", "property": "relaxed structure and formation energy", "method": {"name": "r²SCAN", "program": "our DFT code", "known_error": "On alloys and other crystals with few anions or none in our tests, it missed measured formation enthalpies by 0.05 eV per atom and volumes by 1.5% on average. Its competing phases and elements may have used any of our builds. Put on one zero, their energies agreed within 0.13 meV per atom in nine of ten, but about one magnetic run in fifty ended in another state."}, "notes": ["A learned potential took the relaxation's first steps, and DFT finished it. No distortion of lower symmetry was looked for, except any that an order of spins or orbitals brings, so the crystal may be unstable against one.", "The values with spin–orbit coupling rest on a further run, with no atom moved. All the others leave it out. In our tests on six compounds, our DFT code and VASP differed by 0.01 eV per atom on average in the coupling's effect on the formation energy.", "The hull is built from a list of measured and predicted phases of these elements, in the same method. Most of those were relaxed by a learned potential and then loosely by DFT, which in a few left the potential's cell as it was.", "In our tests the cohesive energies of 22 transition metals missed by 0.4 eV per atom on average, and a compound carries its elements' errors in proportion.", "The states at the Fermi level are averaged over about 0.1 eV.", "A label such as Zr1 counts that element's sites, in the structure's order.", "The formation energy is relative to ω-Zr (lower in r²SCAN than its usual form), fcc Ir and fcc Au.", "Our list of phases has no other structure of this formula, so none was compared."], "values": {"formation_energy_eV_per_atom": -0.797, "energy_above_hull_meV_per_atom": 0, "cohesive_energy_eV_per_atom": 6.28, "band_gap_eV": 0.0, "states_at_fermi_level_per_eV_per_atom": 0.58, "unenhanced_sommerfeld_coefficient_mJ_per_K2_per_mol_of_atoms": 1.38, "density_g_per_cm3": 12.27, "volume_Å3_per_atom": 19.35, "magnetic_order": "none", "formation_energy_with_spin_orbit_eV_per_atom": -0.821, "band_gap_with_spin_orbit_eV": 0.0, "states_at_fermi_level_with_spin_orbit_per_eV_per_atom": 0.59, "dimensions_of_bonding": 3, "is_polar": true, "nearest_neighbours_Å": {"Zr–Ir": 2.69, "Zr–Au": 2.83}, "neighbours": {"Zr1": "3 Ir (1 at 2.69 and 2 at 3.06 Å), 4 Au at 2.83 Å and 6 Zr (2 at 3.41 and 4 at 3.54 Å)", "Zr2": "4 Ir at 2.80 Å, 3 Au (1 at 2.84 and 2 at 2.94 Å) and 6 Zr (2 at 3.41 and 4 at 3.54 Å)", "Ir": "7 Zr (1 at 2.69, 4 at 2.80 and 2 at 3.06 Å) and 2 Au at 2.90 Å", "Au": "7 Zr (4 at 2.83, 1 at 2.84 and 2 at 2.94 Å) and 2 Ir at 2.90 Å"}, "shortest_distances_of_other_pairs_Å": {"Ir–Ir": 3.41, "Au–Au": 3.41}, "lowest_mixture_of_other_formulas": [{"formula": "Zr7Au10", "space_group": "Cmce", "share_of_atoms": 0.425, "formation_energy_eV_per_atom": -0.652, "structure_is_by_analogy": true}, {"formula": "Zr5Ir3", "space_group": "P6_122", "share_of_atoms": 0.3, "formation_energy_eV_per_atom": -0.825, "structure_is_from": "the Materials Project"}, {"formula": "ZrIr", "space_group": "Cmcm", "share_of_atoms": 0.275, "formation_energy_eV_per_atom": -0.972, "structure_is_from": "the Materials Project"}], "energy_above_that_mixture_meV_per_atom": -5}, "structure": {"cell": {"a": 4.343, "b": 3.405, "c": 10.467}, "sites": [["Zr", "2a", 0, 0, 0], ["Zr", "2b", 0.5, 0, 0.288], ["Ir", "2a", 0, 0, 0.7433], ["Au", "2b", 0.5, 0, 0.5595]], "relaxed_in": "r²SCAN", "before_relaxation": {"source": "a calculated one from the Alexandria database", "space_group": "Amm2", "cell": {"a": 4.398, "b": 3.406, "c": 10.507}, "sites": [["Zr", "2a", 0, 0, 0], ["Zr", "2b", 0.5, 0, 0.2903], ["Ir", "2a", 0, 0, 0.744], ["Au", "2b", 0.5, 0, 0.5614]]}}, "notes_on_the_results": {"notes": ["The relaxed crystal is itself among the listed phases, one from Alexandria.", "No lower state came from starting with parallel or opposed spins."]}, "run_times": {"relaxation_and_ground_state": ["The learned potential PET-MAD, first guess at the structure, which DFT may not use (4 atoms): 15 s on 4 vCPUs (AMD EPYC).", "Our DFT code, r²SCAN single point, 10 runs: from 7 s (4 atoms, 420 k-points, light settings) to 29 s (8 atoms, 192 k-points, spin-polarised, light settings) on 4 vCPUs (AMD EPYC), summing to 2.7 min.", "Our DFT code, r²SCAN relaxation (4 atoms, 480 k-points, 7 steps): 22 s on 4 vCPUs (AMD EPYC).", "Our DFT code, r²SCAN relaxation (4 atoms, 3,000 k-points, 6 steps): 27 s on 16 vCPUs (AMD EPYC).", "Our DFT code, r²SCAN single point with band energies (4 atoms, 576 k-points, bands at 446 k-points): 28 s on 4 vCPUs (AMD EPYC).", "Our DFT code, r²SCAN single point with density of states (4 atoms, 1,944 k-points): 29 s on 4 vCPUs (AMD EPYC).", "Our DFT code, r²SCAN+SOC single point with density of states (4 atoms, 1,944 k-points): 37 s on 16 vCPUs (AMD EPYC).", "Together these used 34 vCPU-minutes."]}}